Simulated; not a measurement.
{"formula": "ScGa7N8", "space_group": "Cm", "property": "point defect", "of": {"defect": "N on Ga's site", "site": ["Ga", "4b", 0.338, 0.248, 0.1709]}, "method": {"name": "HSE06 supercell at one k-point, with the atoms relaxed from where r²SCAN left them after a search in PBEsol, and corrected for its size, with r²SCAN's changes of energy in a larger supercell of 128 atoms", "program": "VASP 6.6.1, with our DFT code for the band gap and the permittivities, and pydefect 0.10.1 for the correction", "known_error": "This sort of defect wasn't checked systematically, but donors' levels deeper than 0.1 eV were 0.3 eV from measured ones on average, and anion vacancies' 0.5 eV; those tests had no larger supercell and no relaxation in the hybrid."}, "notes": ["Only the nearest neighbours are listed, so longer bonds may be left out. An element's sites are numbered in the order in which the structure lists them.", "The remaining notes are on the crystal's structure and ground state.", "The gap in r²SCAN is typically 20 to 30% too narrow, by our tests."], "caution": "Some of these results are doubtful; see the notes after them.", "values": {"host_band_gap_eV": 3.38, "stable_charges": [2, 1, 0, -1], "further_charges_may_be_stable": true, "transition_levels": [{"charges": "+2/+1", "above_valence_band_eV": 1.31, "below_conduction_band_eV": 2.07}, {"charges": "+1/0", "above_valence_band_eV": 1.84, "below_conduction_band_eV": 1.54}, {"charges": "0/-1", "above_valence_band_eV": 2.42, "below_conduction_band_eV": 0.97}], "capture_of_a_carrier": {"charge_before": 0, "captures": "hole", "zero_phonon_line_eV": 1.84, "relaxation_energy_eV": 0.77, "mean_phonon_energy_meV": 47, "huang_rhys_factor": null, "classical_barrier_to_nonradiative_capture_eV": 0.37, "emission_peak_if_radiative_eV": 1.07, "emission_width_at_300_K_eV": 0.53}}, "structure": {"cell": {"a": 10.434, "b": 6.445, "c": 7.64, "beta": 133}, "sites": [["Sc", "2a", 0, 0, 0], ["Ga", "2a", 0.0884, 0, 0.6671], ["Ga", "2a", 0.504, 0, 0.0043], ["Ga", "2a", 0.5812, 0, 0.6645], ["Ga", "4b", 0.2518, 0.2526, 0.5012], ["Ga", "4b", 0.338, 0.248, 0.1709], ["N", "2a", 0.1984, 0, 0.9997], ["N", "2a", 0.2771, 0, 0.6679], ["N", "2a", 0.6937, 0, 0.0023], ["N", "2a", 0.7623, 0, 0.6538], ["N", "4b", 0.027, 0.2599, 0.1763], ["N", "4b", 0.4406, 0.2518, 0.5021]], "relaxed_in": "r²SCAN", "starting_structure": "an ordered model of a disordered alloy, made by putting other elements into a structure from the Materials Project or the Crystallography Open Database and relaxing it with the learned potential PET-OMat"}, "ground_state": {"method": "r²SCAN", "program": "our DFT code", "energy_above_hull_meV_per_atom": 71, "magnetic_order": "none"}, "notes_on_the_results": {"notes": ["Charges from +2 to −2 were calculated, in a supercell of 64 atoms whose images lie 10.0 Å apart. There, at one mean-value k-point, away from Γ, VASP relaxed 75 defect structures with PBEsol, and then, with r²SCAN, the best at each charge that the defect held. A relaxation stops, often at its first step in the second functional, once it is predicted to gain under 4 meV more in the first or 8 meV in the second, and that gain is counted. One that runs out of steps may have up to 50 meV left. The size correction (after Kumagai and Oba) uses a static permittivity of 10.1 to 11.2 by axis. Each of three sites of Ga had its own search through the charges. The numbers here are for the site Ga5, on which the defect costs least in r²SCAN, to within 0.05 eV, at a charge of 0. Of the five sites that Ga has, only three were calculated.", "VASP then relaxed the perfect cell and five of the defect's structures in HSE06, on the same lattice. The perfect cell's atoms moved by up to 0.01 Å, which gained 0.00 eV, and the defect's structures were given the same moves beforehand. The valence-band top is the perfect cell's highest level, moved by r²SCAN's step from its k-point to the true top, and the gap of 3.4 eV is HSE06's by our DFT code.", "With r²SCAN, VASP also relaxed the states that are stable or nearly so in a larger supercell, of 128 atoms whose images lie 12.3 Å apart, and corrected them likewise. That changed their energies by +0.15 eV at +2, +0.08 eV at +1, +0.15 eV at 0, +0.27 eV at −1 and +0.30 eV at −2. HSE06 wasn't run in that cell, and its energies at those charges are given the same changes. A still larger cell might move a level by up to as much again, either way.", "As the Fermi level rises through the gap, the defect's charge seems to go from +2 to +1, then 0, then −1. (+2/+1) lies 1.31 eV above the valence-band top and 2.07 eV below the conduction-band bottom. (+1/0) lies 1.84 eV above the valence-band top and 1.54 eV below the conduction-band bottom. (0/−1) lies 2.42 eV above the valence-band top and 0.97 eV below the conduction-band bottom.", "Counting from the valence-band top, the study from r²SCAN's energies, in the same gap, has (+2/+1) at 1.29 eV; (+1/0) at 1.67 eV; (0/−1) at 2.38 eV.", "At a charge of +2, it has 3 N at 1.33 to 1.38 Å, where Ga had 4 N at 1.95 to 1.98 Å (of which 1 N is now 2.88 Å away), and lies 0.7 Å off the site. At a charge of +1, with one unpaired electron and 54% of the atoms' spin on one N, it has 3 N at 1.40 to 1.45 Å, where Ga had 4 N at 1.95 to 1.98 Å (of which 1 N is now 2.81 Å away), and lies 0.6 Å off the site. At a charge of 0, it has 2 N at 1.29 to 1.35 Å, where Ga had 4 N at 1.95 to 1.98 Å (of which 2 N are now 2.70 to 2.76 Å away), and lies 0.6 Å off the site. At a charge of −1, with one unpaired electron and 65% of the atoms' spin on one N, it has 2 N at 1.40 Å, where Ga had 4 N at 1.95 to 1.98 Å (of which 2 N are now 2.81 to 3.08 Å away), and lies 1.0 Å off the site.", "The defect's own relaxation in HSE06 gained 0.06 eV at +2, 0.02 eV at +1, 0.12 eV at 0, 0.02 eV at −1 and 0.04 eV at −2.", "At a charge of 0 the defect can capture a hole from the valence-band top, which frees 1.84 eV. The atoms then move, by 5.5 amu^½ Å in mass-weighted distance, and give 0.77 eV to phonons, so the emission peaks at 1.07 eV. Of that relaxation, 0.15 eV is the correction for the cell's size, mostly for the ions' polarisation beyond it. The motion and its forces are only those within the cell. By the forces that set off that motion, the phonons' mean energy is 47 meV, and so the Huang–Rhys factor is 16. That makes the band 0.45 eV wide at half its height in the cold, and 0.53 eV at 300 K. The two states' parabolas cross 0.37 eV up, which is the classical barrier to capture without light. Any error in HSE06's gap passes into these energies. Stiff modes rule the phonons' mean energy, and far softer ones the atoms' motion, so that Huang–Rhys factor can't be trusted. In our one test, HSE06 put the emission of C in GaN 0.6 eV too low.", "The levels on the other sites are only for information, and are from r²SCAN's energies in the first supercell, counted from HSE06's valence-band top. On Ga4 it costs 0.02 eV less in mid-gap, and has (+2/+1) at 0.47 eV; (+1/0) at 2.15 eV. On Ga1 it costs 0.62 eV more in mid-gap, and has (+2/+1) at 0.45 eV; (+1/0) at 1.69 eV; (0/−1) at 2.31 eV; (−1/−2) at 2.75 eV.", "The study in r²SCAN has these doubts, which the hybrid hasn't tested. A separate search, for the crystal's doping limits, found this defect lower in the first supercell, with a formation energy at the valence-band top of 4.16 eV at a charge of +3, though perhaps on another site. So a stable charge or a level may be missing or wrong here.", "HSE06 often makes so wide a gap too narrow, by a few tenths of an eV or, in the widest, by over 2 eV, so levels may lie further from one edge or both than is given, and one just inside the true gap may be missed."]}, "run_times": {"this_property": ["Our DFT code, r²SCAN single point (16 atoms, 45 k-points): 11 s on 4 vCPUs (Intel Xeon 6975P-C).", "Our DFT code, HSE06 single point with band energies (16 atoms, 45 k-points, bands at 5 k-points): 92 s on 16 vCPUs (AMD EPYC).", "Our DFT code, r²SCAN single point with band energies (16 atoms, 100 k-points, bands at 4 k-points): 21 s on 4 vCPUs (AMD EPYC).", "Our DFT code, r²SCAN DFPT Γ-point phonons, permittivity and Born charges with their ground state (16 atoms, 96 k-points, further k-points of its own for the field's response): 2.6 min on 4 vCPUs (AMD EPYC 9R45).", "pydefect, finite-size charge corrections, 71 runs: 2 to 3 s each on 4 vCPUs, summing to 2.8 min.", "Its runs, timed or not, include those on the perfect crystal, and the semilocal search for the defect's structures."]}}